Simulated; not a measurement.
{"formula": "Sb2AsS2", "space_group": "C2/m", "property": "point defect", "of": {"defect": "interstitial H"}, "method": {"name": "DD-RSH-CAM supercell at one k-point, with the atoms held where r²SCAN+rVV10 left them after a search in PBEsol, and corrected for its size", "program": "VASP 6.6.1, with our DFT code for the band gap and the permittivities, and pydefect 0.10.1 for the correction", "known_error": "Hydrogen's levels were 0.13 eV from measured ones on average in eight semiconductors."}, "notes": ["Charges from +1 to −1 were calculated, in a supercell of 50 atoms whose images lie 10.9 Å apart. There, at one mean-value k-point, away from Γ, VASP relaxed 16 defect structures with PBEsol, and then, with r²SCAN+rVV10, the best at each charge that the defect held. A relaxation stops, often at its first step in the second functional, once it is predicted to gain under 4 meV more in the first or 8 meV in the second, and that gain is counted. One that runs out of steps may have up to 50 meV left. The size correction (after Kumagai and Oba) uses a static permittivity of 15 to over 200 by axis.", "Only its likeliest places were calculated, so a lower one may have been missed. Only the nearest neighbours are listed, so longer bonds may be left out.", "A shallow level's depth isn't the hybrid's own, since the model takes its mass and permittivity from the study in r²SCAN."], "caution": "The crystal's structure or ground state is in some doubt; see the notes after the results.", "values": {"host_band_gap_eV": 0.55, "stable_charges": [1, 0], "transition_levels": [{"charges": "+1/0", "above_valence_band_eV": 0.55, "below_conduction_band_eV": 0.0, "kind": "shallow donor"}]}, "structure": {"cell": {"a": 10.886, "b": 3.95, "c": 12.747, "beta": 116.44}, "sites": [["Sb", "4i", 0.0499, 0, 0.3301], ["Sb", "4i", 0.1909, 0, 0.1011], ["As", "4i", 0.3949, 0, 0.5117], ["S", "4i", 0.2037, 0, 0.7369], ["S", "4i", 0.3996, 0, 0.0747]], "relaxed_in": "r²SCAN+rVV10", "starting_structure": "a measured one from the Crystallography Open Database"}, "ground_state": {"method": "r²SCAN+rVV10", "program": "our DFT code", "energy_above_hull_meV_per_atom": 0, "magnetic_order": "none"}, "notes_on_the_results": {"notes": ["VASP then ran DD-RSH-CAM on three of the defect's structures and on the perfect cell, with the atoms held. Those are the states that were stable in r²SCAN or might become so, and the hybrid hasn't tested any other charge. The valence-band top is the perfect cell's highest level, moved by r²SCAN's step from its k-point to the true top, and the gap of 0.5 eV is DD-RSH-CAM's by our DFT code. These values leave out spin–orbit coupling, which narrows the ground state's gap by 0.03 eV. DD-RSH-CAM's share of exact exchange falls from 100% at short range to 7% at long range, which is the inverse of the crystal's electronic permittivity, and is half way between at 0.4 Å.", "As the Fermi level rises through the gap, the defect's charge goes from +1 to 0. (+1/0) is shallow: no deeper state of its electron was found, and a hydrogen-like model with a calculated band mass of 0.22 free-electron masses binds it by under 0.01 eV. No negative state was found to be stable in the gap (though the crossing (+1/−1) lies only 0.41 eV inside the conduction band).", "Counting from the valence-band top, the study from r²SCAN+rVV10's energies, in HSE06's gap of 0.6 eV, has (+1/0) shallow, under 0.01 eV from the conduction-band bottom by a hydrogen-like model.", "At a charge of +1, it has 1 S at 1.36 Å.", "In DD-RSH-CAM some of the charge is in a band at a charge of 0, so that state is left out.", "These further numbers aren't settled. A state at a charge of 0 isn't counted, since some of the charge is in a band. If it is counted, then by DD-RSH-CAM's own states, at +1, 0 and −1, (+1/0) lies 0.46 eV inside the conduction band. The energy of so spread an electron depends on the cell. At its one k-point, the perfect crystal's lowest empty level lies 0.57 eV above the conduction-band bottom, and the electron gains up to 0.12 eV by exchange with itself.", "The remaining notes are on the crystal's structure and ground state.", "In r²SCAN+rVV10, a gap as narrow as this crystal's is often half the real one, or less."]}, "run_times": {"this_property": ["Our DFT code, r²SCAN DFPT permittivity and Born charges with their ground state (10 atoms, 180 k-points, 288-point k-mesh for the field's response in a reduced basis): 6.2 min on 16 vCPUs (Intel Xeon).", "Our DFT code, RPA@r²SCAN dielectric matrix at one q-point with its ground state (10 atoms, 3 k-points, 1,024 empty bands, 150 eV screening cutoff): 18 s on 16 vCPUs (AMD EPYC).", "Our DFT code, DD-RSH-CAM single point (10 atoms, 100 k-points): 65 min on 16 vCPUs (Intel Xeon).", "Our DFT code, DD-RSH-CAM's screened stand-in single point with band energies (10 atoms, 100 k-points, bands at 3 k-points): 2.1 h on 16 vCPUs (Intel Xeon).", "Our DFT code, r²SCAN single point, 2 runs (10 atoms): 4 s (36 k-points) and 11 s (180 k-points) on 4 vCPUs (AMD EPYC).", "Our DFT code, r²SCAN single point with band energies (10 atoms, 120 k-points, bands at 169 k-points): 8 s on 16 vCPUs (AMD EPYC).", "Our DFT code, r²SCAN single point with band energies, 4 runs (10 atoms): from 10 s (120 k-points, bands at 10 k-points) to 22 s (108 k-points, bands at 4 k-points) on 4 vCPUs, summing to 54 s.", "Our DFT code, HSE06 single point with band energies (10 atoms, 100 k-points, bands at 3 k-points): 41 min on 16 vCPUs (AMD EPYC).", "Our DFT code, r²SCAN DFPT Γ-point phonons, permittivity and Born charges with their ground state (10 atoms, 180 k-points, 288-point k-mesh for the field's response in a reduced basis): 28 min on 16 vCPUs (AMD EPYC).", "Our DFT code, r²SCAN DFPT Γ-point phonons with their ground state (10 atoms, 735 k-points): 35 min on 16 vCPUs (AMD EPYC).", "pydefect, finite-size charge corrections, 18 runs: 2 to 3 s each on 4 vCPUs (Intel Xeon), summing to 40 s.", "Its runs, timed or not, include those on the perfect crystal, and the semilocal search for the defect's structures."]}}